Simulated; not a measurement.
{"formula": "Ba3BiHf2O9", "space_group": "P-3m1", "property": "orbital make-up of the electronic states", "method": {"name": "r²SCAN, with Löwdin's projections of the states", "program": "our DFT code", "known_error": "In our tests on 61 crystals, our DFT code and VASP agreed within 0.05 eV on a centre and 1 point on a share nine times in ten, but another choice of orbitals often changes a share by 10 to 60% of itself, and typically moves a centre by 0.1 eV, or by 0.3 for an early metal's d and 0.7 for a metal's p."}, "notes": ["Our DFT code projects the states on free atoms' orbitals, made orthogonal by Löwdin's method, and our own script averages over energy, so counts and shares are approximate.", "A shell's centre is the mean energy of the middle 80% of its filled states, over all its element's atoms, and its marks are the means around their 10% and 90% points. Its count includes its share of the bonds, so a formally empty shell has one too.", "What a shell has below the lowest energy that is counted, as in the 2s bands of N, O and F, is left out, so its count can be short.", "Energies are from the valence-band top, and states are counted down to −12 eV, or −17 for Ba 5p and Bi 6s. A shell may have gaps between its marks, so its centre is a mean and needn't be a level. Weight in a distant band can pull a mark far out, and the centre too.", "The shares of the highest filled and the lowest empty state are means over any states that are degenerate with them. Those within 0.3 eV can differ, since a flatter band nearby can outweigh that state.", "The rest of the states lies in shells that aren't named, such as most elements' outer s, or in no orbital, as between the atoms. Most metals' empty p shells aren't projected on, so their neighbours' counts and shares take in part of that weight.", "The empty d shell of Ba is projected on for the shares, and not for the counts.", "The d shell of Ba is wide enough to take in part of the neighbours' states, so its weight in the filled states can be too high.", "These states are calculated without spin–orbit coupling, which would split Ba 5p, Bi 6p and Hf 5d.", "The remaining notes are on the crystal's structure and ground state.", "r²SCAN can choose the wrong magnetic order, or give one to a crystal that really has none."], "caution": "The crystal's structure or ground state is in some doubt; see the notes after the results.", "structure": {"cell": {"a": 6.002, "c": 7.362}, "sites": [["Ba", "1a", 0, 0, 0], ["Ba", "2d", "1/3", "2/3", 0.3356], ["Bi", "1b", 0, 0, 0.5], ["Hf", "2d", "1/3", "2/3", 0.8413], ["O", "3e", 0.5, 0, 0], ["O", "6i", 0.1724, 0.8276, 0.6756]], "relaxed_in": "r²SCAN", "starting_structure": "a calculated one from the Alexandria database"}, "values": {"filled_shells": {"Ba 5p": {"electrons_per_atom": 5.9, "centre_eV": -12.28, "lower_mark_eV": -12.5, "upper_mark_eV": -11.7}, "Bi 6s": {"electrons_per_atom": 1.4, "centre_eV": -8.77, "lower_mark_eV": -10.4, "upper_mark_eV": 0.0}, "Bi 6p": {"electrons_per_atom": 1.2, "centre_eV": -5.24, "lower_mark_eV": -5.8, "upper_mark_eV": -3.5}, "Hf 5d": {"electrons_per_atom": 1.8, "centre_eV": -4.15, "lower_mark_eV": -5.4, "upper_mark_eV": -3.1}, "O 2p": {"electrons_per_atom": 5.1, "centre_eV": -3.15, "lower_mark_eV": -5.1, "upper_mark_eV": -1.9}}, "shares_within_0.3_eV_of_the_valence_band_top_percent": {"O 2p": 60, "Bi 6s": 26, "Hf 5d": 5, "the rest": 8}, "shares_within_0.3_eV_of_the_conduction_band_bottom_percent": {"O 2p": 59, "Bi 6s": 27, "Hf 5d": 6, "the rest": 8}, "shares_of_the_highest_filled_state_percent": {"O 2p": 63, "Bi 6s": 26, "the rest": 11}, "shares_of_the_lowest_empty_state_percent": {"O 2p": 57, "Bi 6s": 27, "Hf 5d": 9, "the rest": 7}}, "ground_state": {"method": "r²SCAN", "program": "our DFT code", "energy_above_hull_meV_per_atom": 53, "magnetic_order": "antiferromagnetic"}, "notes_on_the_results": {"notes": ["The highest energy at which Ba 5p holds most of the states is −12.06 eV, and the next band begins 0.70 eV above that.", "The remaining notes are on the crystal's structure and ground state.", "Each spin is spread over several atoms or lies between them. The spin density's absolute value adds up to 1.09 μB per formula unit, and the moments within atomic spheres, without their signs, to 0.85. The state that counts as parallel spins has a net moment of 1.00 μB per formula unit.", "The ground state's band edges weren't searched for again with spin–orbit coupling, so its gap with that may be too wide.", "Where a spin is spread over several atoms, as here, the gap in r²SCAN was typically about half of HSE06's in our tests.", "By the formula's charges, its Bi has a partly filled s shell, so in the real crystal those ions may split into two valences, and have no moments. In our tests the lowest forms of BaBiO₃, SrBiO₃ and BiO₂ had two Bi sites and no moments."]}, "run_times": {"this_property": ["Our DFT code, r²SCAN single point with density of states, 2 runs (30 atoms, 108 k-points, 484-point k-mesh for the density of states, spin-polarised): 72 s to 2.1 min each on 16 vCPUs (Intel Xeon).", "Of these, the runs added for the analysis of the shells (methods run: r²SCAN) used 34 vCPU-minutes.", "Of these, the runs added for the analysis of the band edges (methods run: r²SCAN) used 19 vCPU-minutes.", "A calculation may also rest on runs that weren't added for it."]}}